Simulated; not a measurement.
{"formula": "BaFe2S3", "space_group": "Pm", "property": "refractive index and optical absorption", "method": {"name": "r²SCAN by independent particles, moved to HSE06's gap, without excitons, local fields, phonons or spin–orbit coupling", "program": "dft", "known_error": "We have no test on magnets, and in our tests on 54 other crystals with direct gaps over 1.2 eV, it missed the refractive index measured below the gap by 3% on average."}, "notes": ["In a magnet one shift for all transitions is crude, and those within an ion's own shell, which colour many such crystals, are missing.", "HSE06 can open a false gap in a magnetic chalcogenide, pnictide or intermetallic compound of V, Cr, Fe, Co or Ni that is really a metal, or make a real gap far too wide: in one of our tests three times the measured one.", "The onsets share the error of HSE06's gap. In our tests on 44 magnetic insulators of 3d metals, HSE06 missed the measured gap, mostly an edge of absorption, by 0.7 eV on average, and was usually too wide.", "The remaining notes are on the crystal's structure and ground state.", "The crystal's structure is within 0.1 Å of space group Amm2.", "r²SCAN can choose the wrong magnetic order, or give one to a crystal that really has none."], "caution": "The crystal's structure or ground state is in some doubt; see the notes after the results.", "structure": {"cell": {"a": 7.309, "b": 5.24, "c": 7.313, "beta": 105.92}, "sites": [["Ba", "1a", 0, 0, 0], ["Ba", "1b", 0.3865, 0.5, 0.6122], ["Fe", "2c", 0.5439, 0.2397, 0.1594], ["Fe", "2c", 0.8381, 0.2395, 0.4553], ["S", "1a", 0.1015, 0, 0.4759], ["S", "1a", 0.5257, 0, 0.8967], ["S", "1a", 0.5584, 0, 0.4381], ["S", "1b", 0.2881, 0.5, 0.1327], ["S", "1b", 0.8056, 0.5, 0.1939], ["S", "1b", 0.8637, 0.5, 0.7105]], "relaxed_in": "r²SCAN", "starting_structure": "a measured one from the Crystallography Open Database"}, "values": {"refractive_index_at_long_wavelengths": 2.64, "electronic_permittivity": 6.97, "refractive_index_at_589_nm": 3.47, "refractive_index_at_589_nm_by_polarisation": {"at 35° from c": 2.76, "at 51° from a": 3.7, "along b": 3.83}, "birefringence_at_long_wavelengths": 0.4, "birefringence_at_589_nm": 1.066, "abbe_number": null, "onset_of_direct_absorption_at_1_per_μm_eV": 2.15, "onset_above_band_gap_eV": 0.04, "onset_of_direct_absorption_at_10_per_μm_eV": 2.19, "direct_absorption_at_589_nm_per_μm": 0, "efficiency_of_an_ideal_solar_cell_0.5_μm_thick_by_direct_absorption_percent": 19.2}, "ground_state": {"method": "r²SCAN", "program": "dft", "energy_above_hull_meV_per_atom": 0, "magnetic_order": "antiferromagnetic"}, "notes_on_the_results": {"notes": ["Every transition is moved up by 1.00 eV, which makes the least direct gap 2.15 eV, as in HSE06. The band gap in HSE06 is 2.11 eV, and without phonons nothing is absorbed between the two.", "The transition across r²SCAN's least direct gap is weak: its Kane energy 2|p|²/m is 0.05 eV, as a mean over polarisations. The first transition at that point whose mean Kane energy is 1 eV or more lies 2.99 eV higher. But absorption is strong just above that gap, so the transition across the least direct gap doesn't describe the edge.", "The polarisations' onsets lie close together: their spread, from where one reaches 1 per μm to where all do, is 0.05 eV.", "Up to 9 eV, the mean ε₂, smoothed, has peaks of 5.4 at 2.3 eV, 5.3 at 2.7 eV, 7.5 at 3.3 eV and 5.9 at 6.1 eV.", "The mean index rises by 0.0898 from 656 to 486 nm, for an Abbe number of 27.7, which doesn't count, since the crystal absorbs at or near those wavelengths.", "Sunlight (AM1.5G) offers 12.3 mA/cm² above the band gap of 2.11 eV, of which a film 500 nm thick on a mirror, with no reflection at its front, absorbs 11.6. With only the radiative loss of a perfect absorber with that gap, a film's efficiency would be 19.2%.", "The remaining notes are on the crystal's structure and ground state.", "The crystal's relaxation began in space group Cmcm with 12 atoms in the primitive cell, and didn't keep that symmetry.", "Without a U, the gap in r²SCAN of a compound with moments on an open d shell can be several times too narrow."]}, "run_times": {"this_property": ["HSE06 single point with band energies (24 atoms, 12 k-points, bands at 8 k-points, spin-polarised): 33 min on 16 vCPUs (Intel Xeon).", "r²SCAN single point with independent-particle optics, 2 runs (24 atoms, 90 k-points, spin-polarised): 55 s (1 k-point for the optics, 95 empty bands) and 41 min (161 empty bands) on 16 vCPUs (AMD EPYC).", "Together these used 20 vCPU-hours."]}}